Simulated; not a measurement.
{"formula": "K2Co(NO2)2Cl2", "space_group": "P-1", "property": "refractive index and optical absorption", "method": {"name": "r²SCAN+U by independent particles, moved to HSE06's gap, without excitons, local fields, phonons or spin–orbit coupling", "program": "dft", "known_error": "We have no test on magnets, and in our tests on 54 other crystals with direct gaps over 1.2 eV, it missed the refractive index measured below the gap by 3% on average."}, "notes": ["In a magnet one shift for all transitions is crude, and those within an ion's own shell, which colour many such crystals, are missing.", "The onsets share the error of HSE06's gap. In our tests on 44 magnetic insulators of 3d metals, HSE06 missed the measured gap, mostly an edge of absorption, by 0.7 eV on average, and was usually too wide.", "The remaining notes are on the crystal's structure and ground state.", "In our tests on oxides, the gap in r²SCAN with a U missed measured ones by 0.5 eV on average, and was about as often too wide as too narrow.", "r²SCAN+U can choose the wrong magnetic order, or give one to a crystal that really has none."], "caution": "The crystal's structure or ground state is in some doubt; see the notes after the results.", "values": {"refractive_index_at_long_wavelengths": 1.64, "electronic_permittivity": 2.68, "refractive_index_at_589_nm": 1.67, "refractive_index_at_589_nm_by_polarisation": {"at 39° from b": 1.56, "at 48° from a": 1.61, "at 47° from a": 1.81}, "birefringence_at_long_wavelengths": 0.228, "birefringence_at_589_nm": 0.25, "abbe_number": 29, "onset_of_direct_absorption_at_1_per_μm_eV": 3.69, "onset_above_band_gap_eV": 0.21, "onset_of_direct_absorption_at_10_per_μm_eV": 4.63, "direct_absorption_at_589_nm_per_μm": 0, "efficiency_of_an_ideal_solar_cell_0.5_μm_thick_by_direct_absorption_percent": 0.5}, "structure": {"cell": {"a": 4.124, "b": 7.25, "c": 8.18, "alpha": 59.51, "beta": 82.29, "gamma": 76.44}, "sites": [["K", "2i", 0.3857, 0.298, 0.3933], ["Co", "1a", 0, 0, 0], ["N", "2i", 0.3042, 0.2456, 0.8464], ["Cl", "2i", -0.0195, 0.9558, 0.7288], ["O", "2i", 0.1954, 0.4074, 0.6949], ["O", "2i", 0.5703, 0.2514, 0.9013]], "relaxed_in": "r²SCAN+U (U = 2.3 eV on Co)", "starting_structure": "a calculated one from the Alexandria database"}, "ground_state": {"method": "r²SCAN+U", "program": "dft", "energy_above_hull_meV_per_atom": 134, "magnetic_order": "antiferromagnetic"}, "notes_on_the_results": {"notes": ["Every transition is moved up by 1.29 eV, which makes the least direct gap 3.59 eV, as in HSE06. The band gap in HSE06 is 3.48 eV, and without phonons nothing is absorbed between the two.", "The transition across r²SCAN+U's least direct gap is forbidden or nearly so: its Kane energy 2|p|²/m is under 0.01 eV. The first transition at that point whose mean Kane energy is 1 eV or more lies 2.97 eV higher.", "Some polarisation reaches 1 per μm at 3.64 eV, and at 4.33 eV all of them do, a spread of 0.70 eV. The first polarisation lies at 32° from a and the last at 48° from b, 26° apart. In between, the strongest absorption falls back to 1.8 per μm, at 4.20 eV.", "Up to 11 eV, the mean ε₂, smoothed by 0.1 eV, has peaks of 0.86 at 4.7 eV, 1.7 at 6.0 eV, 2.4 at 6.6 eV and 0.47 at 8.1 eV.", "The remaining notes are on the crystal's structure and ground state.", "The crystal's relaxation moved far from the starting structure."]}, "run_times": {"this_property": ["HSE06 single point with band energies (22 atoms, 20 k-points, bands at 8 k-points, spin-polarised): 1.7 min on 16 vCPUs (Intel Xeon).", "r²SCAN+U single point with independent-particle optics (22 atoms, 120 k-points, 174 bands, k·p interpolation between the k-points, spin-polarised): 3.5 min on 16 vCPUs (Intel Xeon).", "r²SCAN+U single point with independent-particle optics (22 atoms, 120 k-points, 1 k-point for the optics, 45 empty bands, spin-polarised): 81 s on 16 vCPUs (Intel Xeon).", "Together these used 1.8 vCPU-hours."]}}